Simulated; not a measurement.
{"formula": "Ca3ZnGe5O14", "space_group": "P321", "property": "Bader charges", "method": {"name": "r²SCAN, with Bader's analysis of the density", "program": "our DFT code", "known_error": "In our tests on over 100 crystals, our DFT code's and VASP's mean charges of an element differed by 0.01 e in the median, and by about 0.3 e at most, in perchlorates, where our DFT code's match a calculation with all the electrons."}, "notes": ["Sites are numbered by element in the order of the structure's list, and are given only where an element's atoms differ by 0.05 e or more.", "A Bader charge is not an oxidation state: in a salt it's usually smaller, and in an alloy it also counts how the atoms share the space.", "Our own script averages the atoms' charges, and gives any maximum of the density on a bond between two like atoms of a non-metal or metalloid to those atoms.", "The remaining notes are on the crystal's structure and ground state.", "The gap in r²SCAN is typically 20 to 30% too narrow, by our tests."], "structure": {"cell": {"a": 8.013, "c": 5.071}, "sites": [["Ca", "3e", 0.4138, 0, 0], ["Zn", "1a", 0, 0, 0], ["Ge", "2d", "1/3", "2/3", 0.5229], ["Ge", "3f", 0.7598, 0, 0.5], ["O", "2d", "1/3", "2/3", 0.1864], ["O", "6g", 0.0845, 0.2318, 0.258], ["O", "6g", 0.1434, 0.6797, 0.6848]], "relaxed_in": "r²SCAN", "starting_structure": "a calculated one from the Alexandria database"}, "values": {"mean_charges_e": {"Ca": 1.66, "Zn": 1.39, "Ge": 2.45, "O": -1.33}, "charges_of_unlike_sites_e": {"Ge1": 2.42, "Ge2": 2.47}, "mean_basin_volumes_Å3": {"Ca": 12.2, "Zn": 8.6, "Ge": 7.5, "O": 14.2}}, "ground_state": {"method": "r²SCAN", "program": "our DFT code", "energy_above_hull_meV_per_atom": 25, "magnetic_order": "none"}, "run_times": {"this_property": ["Our DFT code, r²SCAN single point with Bader charges (23 atoms, 180 k-points): 51 s on 4 vCPUs (AMD EPYC)."]}}